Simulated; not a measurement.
{"formula": "Ca2ZnBi2", "space_group": "Cmc2_1", "property": "Seebeck coefficient against doping and temperature", "of": {"carriers": "electrons"}, "method": {"name": "Boltzmann equation at a constant relaxation time, on r²SCAN's bands with spin–orbit coupling and without rVV10", "program": "The DFT code and BoltzTraP2 26.3.1", "known_error": "In our tests on six undoped semimetals at 300 K, it had the wrong sign in four, and missed the measured coefficients by 9 to 177 μV/K. In later tests with the DFT code on ScAs and WSi₂, whose bands overlap by over 1 eV, it had the right signs, and missed their small coefficients by up to 7 μV/K. Our only test on a doped crystal whose bands overlap by over 0.1 eV in r²SCAN was Cu₃SbSe₄, which is really a semiconductor, and there it missed measured coefficients by up to 340 μV/K. Our checks add no k-points between the lines that a note describes, so a value can occasionally be off by several times what they show, above all where many bands cross near an edge, as in a supercell."}, "notes": ["Each mass is that of one parabolic band with as many electrons and the same conductivity or Seebeck coefficient. Those are of the electrons alone, and count the undoped crystal's own among them.", "The values without an axis are for grains of all orientations side by side.", "While one sign of carrier conducts, the coefficient depends on how the relaxation time changes with energy, and not on its length. The second set of values has scattering in proportion to the density of states, which in doped crystals missed measurements by more, nearly always falling short, and sometimes had the wrong sign. Among undoped semimetals it had the measured sign in CoSi, NbP, NbAs, TaAs and ScAs, but on r²SCAN's bands not in Fe₂VAl.", "Doping only moves the Fermi level in the static crystal's bands, which is crude at 10²¹ per cm³. Phonon drag and polarons are left out, and whether the crystal can be so doped or so heated isn't calculated.", "The remaining notes are on the crystal's structure and ground state.", "Without spin–orbit coupling, the gap in r²SCAN+rVV10 of a compound of Pb, Bi or Po can be far wider than the real one, as it is in PbTe and Bi₂Te₃.", "With spin–orbit coupling a gap in r²SCAN+rVV10 is usually too narrow, so it needn't be nearer the real one than the gap without."], "caution": "Some of these results are doubtful; see the notes after them.", "values": {"net_doping_per_cm3": [1e+18, 1e+19, 1e+20, 1e+21], "seebeck_coefficient_microvolt_per_K": {"300 K": [-16, -21, -45, -21], "600 K": [-21, -28, -73, -46], "900 K": [-22, -29, -79, -68]}, "seebeck_coefficient_with_scattering_by_density_of_states_microvolt_per_K": {"300 K": [-4, -10, -29, 14], "600 K": [2, -3, -28, 12], "900 K": [8, 5, -14, 12]}, "seebeck_coefficient_by_axis_microvolt_per_K": {"a": {"300 K": [-52, -54, -55, -19], "600 K": [-75, -81, -96, -42], "900 K": [-87, -92, -116, -63]}, "b": {"300 K": [24, 19, -16, -47], "600 K": [52, 46, -13, -82], "900 K": [69, 64, 9, -109]}, "c": {"300 K": [23, 20, -24, -19], "600 K": [38, 32, -31, -45], "900 K": [47, 42, -16, -68]}}, "conductivity_over_relaxation_time_1e18_per_ohm_m_s": {"300 K": [5.7, 5.9, 9.0, 48], "600 K": [7.2, 7.3, 10, 46], "900 K": [9.4, 9.5, 11, 44]}, "conductivity_over_relaxation_time_by_axis_1e18_per_ohm_m_s": {"a": {"300 K": [9.1, 9.8, 19, 110], "600 K": [12, 12, 21, 110], "900 K": [16, 16, 23, 99]}, "b": {"300 K": [3.4, 3.4, 3.4, 11], "600 K": [4.4, 4.2, 3.9, 12], "900 K": [5.7, 5.5, 4.9, 13]}, "c": {"300 K": [4.6, 4.5, 4.4, 19], "600 K": [5.6, 5.4, 5.4, 19], "900 K": [7.1, 7.0, 6.7, 19]}}, "undoped_seebeck_coefficient_microvolt_per_K": {"300 K": -16, "600 K": -20, "900 K": -21}, "undoped_seebeck_coefficient_with_scattering_by_density_of_states_microvolt_per_K": {"300 K": -3, "600 K": 2, "900 K": 8}, "undoped_seebeck_coefficient_by_axis_microvolt_per_K": {"a": {"300 K": -51, "600 K": -75, "900 K": -86}, "b": {"300 K": 25, "600 K": 53, "900 K": 70}, "c": {"300 K": 24, "600 K": 39, "900 K": 48}}, "undoped_conductivity_over_relaxation_time_1e18_per_ohm_m_s": {"300 K": 5.7, "600 K": 7.2, "900 K": 9.4}, "undoped_conductivity_over_relaxation_time_by_axis_1e18_per_ohm_m_s": {"a": {"300 K": 9.1, "600 K": 12, "900 K": 15}, "b": {"300 K": 3.5, "600 K": 4.4, "900 K": 5.7}, "c": {"300 K": 4.6, "600 K": 5.6, "900 K": 7.1}}, "undoped_carriers_of_each_sign_per_cm3": {"300 K": 3.2e+19, "600 K": 4.5e+19, "900 K": 6.5e+19}, "fermi_level_above_the_conduction_band_bottom_eV": {"300 K": [0.07, 0.08, 0.17, 0.51], "600 K": [0.07, 0.08, 0.16, 0.5], "900 K": [0.06, 0.07, 0.14, 0.47]}, "conductivity_mass_in_electron_masses": {"300 K": [0.33, 0.33, 0.35, 0.59], "600 K": [0.35, 0.35, 0.37, 0.61], "900 K": [0.39, 0.39, 0.41, 0.65]}, "seebeck_mass_in_electron_masses": {"300 K": [0.45, 0.45, 0.46, 0.71], "600 K": [0.48, 0.48, 0.5, 0.78], "900 K": [0.53, 0.53, 0.55, 0.79]}, "highest_power_factor_over_relaxation_time_1e10_W_per_m_K2_s": {"300 K": 3.4, "600 K": 11, "900 K": 21}, "doping_at_that_power_factor_per_cm3": {"300 K": 4e+20, "600 K": 4e+20, "900 K": 6e+20}, "seebeck_coefficient_at_that_power_factor_microvolt_per_K": {"300 K": -36, "600 K": -65, "900 K": -81}, "overlap_of_these_bands_eV": 0.18}, "structure": {"cell": {"a": 4.629, "b": 17.256, "c": 7.296}, "sites": [["Ca", "4a", 0, 0.0162, 0], ["Ca", "4a", 0, 0.2028, 0.3004], ["Zn", "4a", 0, 0.4094, 0.1629], ["Bi", "4a", 0, 0.1697, 0.7613], ["Bi", "4a", 0, 0.429, 0.7758]], "relaxed_in": "r²SCAN+rVV10", "starting_structure": "a calculated one, made by putting other elements into a structure from the Materials Project or the Crystallography Open Database and relaxing it with the learned potential PET-OMat"}, "ground_state": {"method": "r²SCAN+rVV10", "program": "dft", "energy_above_hull_meV_per_atom": 8, "magnetic_order": "none"}, "notes_on_the_results": {"notes": ["The undoped crystal's own electrons and holes change the coefficient by 10 μV/K or more up to 10²⁰ per cm³ at 300 K, up to 10²⁰ at 600 K and up to 10²⁰ at 900 K, and the second set's often at heavier doping and lower temperature too. Those values hang on the overlap, and on giving electrons and holes the same relaxation time. r²SCAN can close a real gap. HSE06 gives these bands no gap.", "The bands have an overlap of 0.18 eV, against a gap of 0.26 eV without spin–orbit coupling. A narrow gap or an overlap can change much with the method, and these results with it.", "Within 0.3 eV of their bottom, the conduction bands have minima at the zone-boundary point k = (0, 1, 0) (one valley) and at a point near k = (0, 0.05, 0.42) (2 valleys, 0.29 eV higher). Here k is in the reciprocal axes of the conventional cell. Valleys with a barrier of under 15 meV between them count as one. Where two bands cross, the interpolation can make the crossing look like a valley.", "The sums count the calculated bands' states within 1.2 eV of the band edges, with BoltzTraP2's limit on the Fermi function's argument (fd._FD_XMAX) set to 60. For the second set, our script finds the mean squared velocity at each energy in bins of 0.005 meV, on up to eight randomly shifted k-meshes.", "BoltzTraP2 interpolated the bands from 1,197 k-points that symmetry leaves distinct, and misses further points near the edges by about 2 meV. The crystal's lattice planes lie up to 8.6 Å apart, so each k-point near a band edge was put on a line of 16 across the zone, at right angles to those planes. As a check, the sums were repeated with lines of half as many, and with a Fourier series that is smoother from one line to the next, and on a coarser mesh of the interpolated bands, each time with other random shifts. That changes the given tables of Seebeck coefficients and conductivities by 4% or less, with a coefficient's size taken as at least 86 μV/K and at most 500.", "The undoped values hang on the overlap, and the coefficient above all on the assumption that electrons and holes have the same relaxation time. At 600 and 900 K the two sets disagree even in its sign, so the bands alone don't settle it.", "The highest power factor is sought among the dopings of 10¹⁷ to 10²¹ per cm³ that give the coefficient the carriers' own sign, and leave the Fermi level within 0.5 eV of the overlap. At 300, 600 and 900 K its coefficient is under 100 μV/K in size, so the carriers' own conduction of heat would leave a poor thermoelectric.", "The remaining notes are on the crystal's structure and ground state.", "Spin–orbit coupling takes the ground state's density of states at the Fermi level from 0.00 to 0.02 per eV per atom."]}, "run_times": {"this_property": ["r²SCAN single point, 2 runs (10 atoms): 12 s (36 k-points) and 30 s (160 k-points) on 4 vCPUs (AMD EPYC).", "r²SCAN single point with band energies (10 atoms, 120 k-points, bands at 83 k-points): 16 s on 16 vCPUs (AMD EPYC).", "r²SCAN single point with band energies, 3 runs (10 atoms, 120 k-points): from 25 s (bands at 12 k-points) to 46 s (bands at 16 k-points) on 4 vCPUs (AMD EPYC), summing to 1.9 min.", "r²SCAN+SOC single point with band energies, 4 runs (10 atoms, 80 k-points): from 33 s (bands at 37 k-points) to 3.3 min (bands at 252 k-points) on 16 vCPUs (AMD EPYC), summing to 6.1 min.", "r²SCAN+SOC single point with band energies, 3 runs (10 atoms, 80 k-points): from 4.6 min to 8.4 min (both of those: bands at 234 k-points) on 16 vCPUs (Intel Xeon), summing to 19 min.", "BoltzTraP2, band interpolation and Boltzmann transport, 4 runs (10 atoms, 14 bands): from 36 s to 75 s (both of those: 1,197 irreducible k-points) on 4 vCPUs (Intel Xeon), summing to 3.6 min.", "BoltzTraP2, band interpolation and search for valleys (10 atoms, 14 bands, 502 irreducible k-points): 13 s on 4 vCPUs (AMD EPYC).", "Together these used 7.1 vCPU-hours."]}}